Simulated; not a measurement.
{"formula": "SrS3", "space_group": "P-42_1m", "property": "point defect", "of": {"defect": "interstitial H"}, "method": {"name": "HSE06 supercell at one k-point, with the atoms held where r²SCAN left them after a search in PBEsol, and corrected for its size", "program": "VASP 6.6.1, with our DFT code for the band gap and the permittivities, and pydefect 0.10.1 for the correction", "known_error": "This sort of defect wasn't checked systematically, but donors' levels deeper than 0.1 eV were 0.3 eV from measured ones on average, and anion vacancies' 0.5 eV."}, "notes": ["Charges from +1 to −1 were calculated, in a supercell of 48 atoms whose images lie 9.5 Å apart. There, at one mean-value k-point, away from Γ, VASP relaxed twelve defect structures with PBEsol, and then, with r²SCAN, the best at each charge that the defect held. A relaxation stops, often at its first step in the second functional, once it is predicted to gain under 4 meV more in the first or 8 meV in the second, and that gain is counted. One that runs out of steps may have up to 50 meV left. The size correction (after Kumagai and Oba) uses a static permittivity of 11.3 to 14.2 by axis.", "Only its likeliest places were calculated, so a lower one may have been missed. Only the nearest neighbours are listed, so longer bonds may be left out.", "The remaining notes are on the crystal's structure and ground state.", "The gap in r²SCAN is typically 20 to 30% too narrow, by our tests."], "caution": "Some of these results are doubtful; see the notes after them.", "values": {"host_band_gap_eV": 2.59, "stable_charges": [1, -1], "further_charges_may_be_stable": true, "transition_levels": [{"charges": "+1/-1", "above_valence_band_eV": 1.15, "below_conduction_band_eV": 1.44}]}, "structure": {"cell": {"a": 6.752, "c": 3.961}, "sites": [["Sr", "2a", 0, 0, 0], ["S", "2c", 0, 0.5, 0.1936], ["S", "4e", 0.1846, 0.6846, 0.4734]], "relaxed_in": "r²SCAN", "starting_structure": "a calculated one from the Materials Cloud three-dimensional crystals database, as copied in the data set Massive Atomic Diversity"}, "ground_state": {"method": "r²SCAN", "program": "our DFT code", "energy_above_hull_meV_per_atom": 40, "magnetic_order": "none"}, "notes_on_the_results": {"notes": ["VASP then ran HSE06 on three of the defect's structures and on the perfect cell, with the atoms held. Those are the states that were stable in r²SCAN or might become so, and the hybrid hasn't tested any other charge. The valence-band top is the perfect cell's highest level, moved by r²SCAN's step from its k-point to the true top, and the gap of 2.6 eV is HSE06's by our DFT code.", "As the Fermi level rises through the gap, the defect's charge goes from +1 to −1. (+1/−1) lies 1.15 eV above the valence-band top and 1.44 eV below the conduction-band bottom. It takes more than one electron at once, but there the charge 0 lies 0.02 eV higher, so near that a negative U isn't shown.", "Counting from the valence-band top, the study from r²SCAN's energies, in the same gap, has (+1/0) at 1.12 eV; (0/−1) at 1.17 eV.", "At a charge of +1, it has 1 S at 1.35 Å. At a charge of −1, it has 1 S at 1.37 Å.", "HSE06 often makes so wide a gap too narrow, by a few tenths of an eV or, in the widest, by over 2 eV, so levels may lie further from one edge or both than is given, and one just inside the true gap may be missed.", "The remaining notes are on the crystal's structure and ground state.", "Another structure of this formula, one from the Materials Project in space group Aea2, lies 7 meV per atom below the crystal."]}, "run_times": {"this_property": ["Our DFT code, r²SCAN single point (8 atoms, 48 k-points): 5 s on 4 vCPUs (AMD EPYC).", "Our DFT code, HSE06 single point with band energies (8 atoms, 54 k-points, bands at 3 k-points): 29 s on 16 vCPUs (AMD EPYC).", "Our DFT code, r²SCAN single point with band energies (8 atoms, 108 k-points, bands at 4 k-points): 8 s on 4 vCPUs (AMD EPYC).", "Our DFT code, r²SCAN DFPT Γ-point phonons, permittivity and Born charges with their ground state (8 atoms, 80 k-points, further k-points of its own for the field's response): 18 s on 16 vCPUs (AMD EPYC).", "pydefect, finite-size charge corrections, 14 runs: 2 s each on 4 vCPUs, summing to 28 s.", "Its runs, timed or not, include those on the perfect crystal, and the semilocal search for the defect's structures."]}}